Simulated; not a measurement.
{"film": "amorphous Y₂Si₂O₇", "guest": "Re", "charge": "+2", "method": "Plane-wave PAW DFT in our DFT code, at Γ, in fixed periodic cells with one added atom of the guest. Many starts were proposed by a learned potential, and r²SCAN found every structure here, with a cutoff of 330 eV, coarse grids and a held total spin. Energies are single points at those structures, with a free spin and the program's search for lower electronic states, in r²SCAN, r²SCAN+rVV10 and PBEsol at 570 eV, and in HSE06 and DD-PBE0 at 510 eV. (The cutoffs are smooth, and the program's warnings quote their upper ends, 10% higher.) Another method may prefer another site, spin or path than r²SCAN's. DD-PBE0 is PBE0 with 1/ε∞ of exact exchange, here 0.32. A full shell with a wide gap was tested for a magnetic state only in r²SCAN. There is no spin–orbit coupling, and no thermal or zero-point term. A cell's highest filled and lowest empty Kohn–Sham levels are given where they lie at the guest, shifted for its images, which can put them outside the gap.", "cells": "The film is modelled by 5 periodic cells, with no surface, which were chosen from 8 for a low energy and a wide gap. They were quenched from the melt, with springs to keep hot anions from pairing: 5 by the learned potential NEP89, under 1 GPa, at a median of about 9 K/ps. The learned potential PET-MAD-S 1.6 then annealed each briefly and kept whichever of 210 or more local disturbances lowered it, and r²SCAN+rVV10 relaxed it to zero stress. This record uses 2 of them.", "check_against_measurements": "This film and charge haven't been checked. In the method's main check, which it missed, singly charged ions' barriers in SiO₂ and As₂Se₃ were about a quarter too low. Six looser comparisons were from 56% too low to 31% too high, and four disputed or doubtful measurements were missed by factors of 2 to 9.", "known_errors": "Cells' barriers scatter by a median 21% of their mean. A missed chain leaves a barrier too high, and a missed site too low. Searched twice as hard from another seed, 11 barriers under 2.8 eV moved by a mean of 7% (37% at worst). Higher ones are usually too high: 11 moved by a mean of 12% (39% at worst), mostly downwards. The RPA, at r²SCAN's structures, differed from 113 full shells' barriers by a mean of 4%, and VASP's r²SCAN from 14 barriers by 1%. In cells four times as large, 9 barriers at charge +1 moved by a mean of 1.4%, and 3 other saddles weren't found again. Real films have rarer and deeper traps, and other defects, than a few small cells do.", "film_alone": {"atoms_in_a_cell": {"O": 70, "Si": 20, "Y": 20}, "density_g_per_cm3": 4.04, "r²SCAN_permittivity_at_Γ_as_a_median_of_three_cells": {"static": 10.99, "optical": 3.09}, "gap_at_Γ_eV": {"r²SCAN": 4.9, "r²SCAN+rVV10": 4.79, "PBEsol": 4.26, "HSE06": 6.02, "DD-PBE0": 7.46}}, "definitions": "A cell's barrier is the highest top on the lowest chain of hops found that takes the guest from its lowest site to a site at least 10 Å away, and counts from the lowest site. The search, in r²SCAN, pulled the guest from the low sites in many directions, ran elastic bands between some of them, converged the saddles that mattered, and relaxed to both sides of each. The other methods were run only at the first site and r²SCAN's one or two highest tops, so they can miss their own highest. It's that atom's own barrier, with no field and no other defect. The charge is the whole cell's, and the barrier has no correction for its images. The film's strain energy is that of its atoms as they stand, with the guest taken away, over the untouched film. Its lasting change compares the last site with the first, each emptied and relaxed. Two of the film's atoms count as bonded up to 0.33 Å over their covalent radii's sum, unless both are Si, Ge, B or P and they share two or more N, O or C neighbours. A bond is listed as broken or made only if their distance also changes by over 0.5 Å, and a metal's contacts with metals, Si or Ge aren't listed.", "this_charge's_mean_energy_over_the_stablest_at_mid-gap_eV": {"r²SCAN": 0.55, "HSE06": 0.88}, "methods_spread_percent_of_r²SCAN's": 10, "methods_agree_on_the_cells'_order": true, "rates": {"about": "log₁₀ of the rate a second of such a move, from each method's mean barrier, with an assumed prefactor of 10¹³ a second, no field, and the film and the charge unchanged. An error of 0.2 eV is 1.5 powers of ten at 400 °C.", "100 °C": {"r²SCAN": -35.2, "r²SCAN+rVV10": -35.5, "PBEsol": -31.0, "HSE06": -35.1, "DD-PBE0": -35.8, "r²SCAN's_slowest_and_fastest_cells": [-40.5, -30.0]}, "400 °C": {"r²SCAN": -13.7, "r²SCAN+rVV10": -13.9, "PBEsol": -11.4, "HSE06": -13.7, "DD-PBE0": -14.0, "r²SCAN's_slowest_and_fastest_cells": [-16.7, -10.8]}}, "by_cell": {"cell 1": {"search": "12 paths that a learned potential proposed, 403 pulls (17 of them drawing together atoms of the film that had lost a bond) and 24 bands met 253 sites and 56 converged saddles, in 20,358 force calls, of which the last 7,959 gained little or nothing.", "r²SCAN": {"lowest_site": {"film's_bonds_changed": {"broken": {"Y–O": 10, "Si–O": 1}, "made": {"Y–O": 6, "Si–O": 1}}, "neighbours_Å": "O 1.99, O 2.02, O 2.05, O 2.09, O 2.76", "guest's_Bader_charge_e": 1.26, "cell's_moment_μB": 3.0, "guest's_Hirshfeld_moment_μB": 2.27, "highest_filled_level": {"over_the_film's_valence_edge_eV": 2.28, "share_on_the_guest": 0.58}, "lowest_empty_level": {"over_the_film's_valence_edge_eV": 3.66, "share_on_the_guest": 0.62}, "film's_strain_energy_eV": 3.81, "atoms_within_3.6_Å_of_the_guest_xyz": "O 1.72 0.52 -0.86; O -0.99 -0.92 1.50; O 0.64 -1.85 -0.60; O -0.31 2.06 -0.12; O -0.35 0.62 -2.67; Y 2.82 -1.20 0.30; Y 0.70 -0.08 3.02; Si -1.79 2.67 -0.41; O 2.62 0.41 1.88; O -0.91 1.41 2.93; Y -1.72 -2.86 0.55; Y -2.75 0.48 1.94; O -2.97 1.71 0.10; Si 0.32 -2.86 -1.87; Y 1.90 2.69 -1.09; Y 2.02 -0.33 -2.89"}, "highest_top": {"distance_from_the_lowest_site_Å": 2.9, "film's_bonds_changed_since_then": {"broken": {"Y–O": 8, "Si–O": 1}, "made": {"Y–O": 10, "Si–O": 1}}, "neighbours_Å": "O 1.93, O 2.00, O 2.05, O 2.24, Y 2.70", "guest's_Bader_charge_e": 1.29, "cell's_moment_μB": 3.0, "guest's_Hirshfeld_moment_μB": 2.07, "highest_filled_level": {"over_the_film's_valence_edge_eV": 2.1, "share_on_the_guest": 0.5}, "lowest_empty_level": {"over_the_film's_valence_edge_eV": 3.36, "share_on_the_guest": 0.6}, "film's_strain_energy_eV": 5.05, "atoms_within_3.6_Å_of_the_guest_xyz": "O 0.77 -1.45 1.02; O -0.34 1.73 0.94; O 1.58 0.57 -1.16; O -2.19 -0.18 0.39; Y -1.79 0.07 -2.01; O -0.02 -1.55 -2.30; Y 2.24 0.21 1.64; Si 1.05 1.84 -2.07; Si 0.76 2.85 0.56; O 0.54 3.06 -1.07; O 0.01 1.14 -3.11; O -2.20 2.16 -1.32; O -2.10 -2.69 0.25; O 2.28 2.40 0.86; Y -2.63 2.03 1.00; Si -3.11 -1.49 0.74"}, "hops": [{"top_eV": 2.6, "neighbours_at_the_top_Å": "O 1.87, O 1.93, O 2.10, Y 3.39", "next_site_eV": 0.97, "neighbours_there_Å": "O 1.97, O 2.02, O 2.05, O 2.15", "guest_moves_Å": 0.5, "film's_largest_move_Å": 1.6}, {"top_eV": 2.57, "top_is": "the highest point of a pull or a band, as no saddle converged", "neighbours_at_the_top_Å": "O 1.94, O 1.98, O 2.11, O 2.22", "next_site_eV": 0.29, "neighbours_there_Å": "O 1.96, O 2.00, O 2.05, O 2.15", "guest_moves_Å": 0.6, "film's_largest_move_Å": 1.4, "lesser_sites_passed": 1}, {"top_eV": 2.86, "neighbours_at_the_top_Å": "O 1.86, O 1.99, O 2.62", "next_site_eV": 2.14, "neighbours_there_Å": "O 1.87, O 2.04, O 2.04", "guest_moves_Å": 1.7, "film's_largest_move_Å": 1.5, "lesser_sites_passed": 1}, {"top_eV": 3.96, "neighbours_at_the_top_Å": "O 1.93, O 2.00, O 2.05, O 2.24, Y 2.70", "next_site_eV": 2.06, "neighbours_there_Å": "O 1.87, O 2.08, O 2.15", "guest_moves_Å": 3.8, "film's_largest_move_Å": 2.8, "lesser_sites_passed": 8}, {"top_eV": 3.71, "neighbours_at_the_top_Å": "O 1.92, O 1.96, O 2.74", "next_site_eV": 1.81, "neighbours_there_Å": "O 2.01, O 2.01, O 2.03, O 2.10", "guest_moves_Å": 1.6, "film's_largest_move_Å": 1.4, "lesser_sites_passed": 2}, {"top_eV": 3.52, "top_is": "the highest point of a pull or a band, as no saddle converged", "neighbours_at_the_top_Å": "O 1.97, O 2.04, O 2.05, O 2.22, Y 3.51", "next_site_eV": 3.21, "neighbours_there_Å": "O 2.00, O 2.05, O 2.06, O 2.23, O 2.75, O 2.77", "guest_moves_Å": 4.5, "film's_largest_move_Å": 2.1, "lesser_sites_passed": 6}], "film's_bonds_changed_at_the_end": {"broken": {"Y–O": 14, "Si–O": 1}, "made": {"Y–O": 14, "Si–O": 1}}, "lasting_change_in_the_film_eV": -0.33}}, "cell 2": {"search": "23 paths that a learned potential proposed, 917 pulls (32 of them drawing together atoms of the film that had lost a bond) and 24 bands met 507 sites and 150 converged saddles, in 39,725 force calls, of which the last 8,021 gained little or nothing. It had gone on from a lower site that was found after it first ended.", "r²SCAN": {"lowest_site": {"film's_bonds_changed": {"broken": {"Y–O": 21, "Si–O": 1}, "made": {"Y–O": 21, "Si–O": 2}}, "neighbours_Å": "O 2.00, O 2.00, O 2.01, O 2.10", "guest's_Bader_charge_e": 1.38, "cell's_moment_μB": 3.0, "guest's_Hirshfeld_moment_μB": 2.43, "highest_filled_level": {"over_the_film's_valence_edge_eV": 1.62, "share_on_the_guest": 0.62}, "lowest_empty_level": {"over_the_film's_valence_edge_eV": 3.87, "share_on_the_guest": 0.65}, "film's_strain_energy_eV": 2.51, "atoms_within_3.6_Å_of_the_guest_xyz": "O 2.00 0.03 0.05; O 0.05 -2.00 -0.07; O -1.97 -0.04 -0.37; O -0.20 2.03 -0.49; Y -0.49 -1.60 -2.30; O 0.01 -0.93 2.92; O -0.85 2.09 2.12; Si -0.71 2.96 0.80; Si 2.94 1.33 -0.28; O 0.80 0.17 -3.30; Si -3.42 0.15 0.31; Y -2.14 1.88 -1.94; Si 0.79 -3.42 0.19; O -2.15 -2.22 1.79"}, "highest_top": {"distance_from_the_lowest_site_Å": 9.8, "film's_bonds_changed_since_then": {"broken": {"Y–O": 9, "Si–O": 1}, "made": {"Y–O": 8}}, "neighbours_Å": "O 1.96, O 2.00, O 2.02, Y 2.71", "guest's_Bader_charge_e": 1.22, "cell's_moment_μB": 3.0, "guest's_Hirshfeld_moment_μB": 2.36, "highest_filled_level": {"over_the_film's_valence_edge_eV": 1.18, "share_on_the_guest": 0.61}, "lowest_empty_level": {"over_the_film's_valence_edge_eV": 2.93, "share_on_the_guest": 0.64}, "film's_strain_energy_eV": 3.55, "atoms_within_3.6_Å_of_the_guest_xyz": "O -0.04 1.32 -1.45; O 0.11 1.62 1.16; O -0.23 -1.82 -0.84; Si -1.86 -1.73 -0.84; Y 2.26 1.48 0.26; O -2.34 -0.32 -1.49; Si -1.43 1.81 1.67; O -0.17 -0.75 2.76; O -2.43 0.56 1.69; O 2.54 -0.41 1.58; O -2.28 -2.03 0.73; O -2.08 2.81 0.50; Y -1.00 0.22 -3.40"}, "hops": [{"top_eV": 2.85, "neighbours_at_the_top_Å": "O 1.95, O 1.96, O 2.14, Y 2.96", "next_site_eV": 2.05, "neighbours_there_Å": "O 2.01, O 2.07, O 2.10, O 2.19, Y 2.94", "guest_moves_Å": 3.5, "film's_largest_move_Å": 1.7, "lesser_sites_passed": 3}, {"top_eV": 2.71, "neighbours_at_the_top_Å": "O 1.95, O 2.02, O 2.06, Y 2.90", "next_site_eV": 1.31, "neighbours_there_Å": "O 2.01, O 2.04, O 2.14, O 2.18", "guest_moves_Å": 2.9, "film's_largest_move_Å": 1.3, "lesser_sites_passed": 2}, {"top_eV": 2.33, "neighbours_at_the_top_Å": "O 1.99, O 2.04, O 2.06, O 2.45, O 2.50", "next_site_eV": 1.82, "neighbours_there_Å": "O 1.98, O 2.03, O 2.04, O 2.11", "guest_moves_Å": 1.8, "film's_largest_move_Å": 0.9, "lesser_sites_passed": 1}, {"top_eV": 2.66, "neighbours_at_the_top_Å": "O 1.96, O 2.00, O 2.07, O 2.63, O 2.65, O 2.70, Y 3.16", "next_site_eV": 1.86, "neighbours_there_Å": "O 1.96, O 2.00, O 2.08, O 2.19, Y 2.99", "guest_moves_Å": 1.1, "film's_largest_move_Å": 0.8}, {"top_eV": 2.91, "top_is": "the highest point of a pull or a band, as no saddle converged", "neighbours_at_the_top_Å": "O 1.88, O 1.91, O 2.32, O 2.58, Y 3.13", "next_site_eV": 1.58, "neighbours_there_Å": "O 1.96, O 2.05, O 2.07, O 2.15, O 2.60", "guest_moves_Å": 2.0, "film's_largest_move_Å": 1.2, "lesser_sites_passed": 1}, {"neighbours_at_the_top_Å": "O 1.96, O 2.00, O 2.02, Y 2.71", "next_site_eV": 2.01, "neighbours_there_Å": "O 1.96, O 2.05, O 2.07, O 2.11, O 2.39, Y 2.79", "guest_moves_Å": 2.6, "film's_largest_move_Å": 1.3, "lesser_sites_passed": 3}], "film's_bonds_changed_at_the_end": {"broken": {"Y–O": 9, "Si–O": 1}, "made": {"Y–O": 6}}, "lasting_change_in_the_film_eV": -0.23}}}, "doubts": ["Some of these results are doubtful; see the notes after them."], "notes_on_the_results": {"doubts": ["In cell 1 the guest leaves the film damaged, so a lower way probably exists, which may be a collective one."]}, "run_times": ["further relaxations at one charge, in r²SCAN at the searches' cutoff, in our DFT code, 2 runs (111 atoms): 155 to 179 s each on one H100.", "a stretch of the search for hops, in r²SCAN at the searches' cutoff, in our DFT code, 7 runs (111 atoms): 645 to 4,224 s each on one H100.", "searches for saddles and their ends with a learned potential, and not DFT, 6 runs (111 atoms): 519 to 756 s each on one shared H100.", "saddles from proposed paths, in r²SCAN at the searches' cutoff, in our DFT code, 3 runs (111 atoms): 430 to 531 s each on one H100.", "bands that could complete a lower chain, in r²SCAN at the searches' cutoff, in our DFT code, 3 runs (111 atoms): 118 to 156 s each on one H100.", "single points in r²SCAN, with the search for lower states, in our DFT code, 9 runs (110 to 111 atoms): 107 to 911 s each on 8 vCPUs (AMD EPYC 9755).", "single points in r²SCAN, then r²SCAN+rVV10, then PBEsol, with the search for lower states, in our DFT code, 4 runs (111 atoms): 239 to 386 s each on 8 vCPUs (AMD EPYC 9755).", "single points in HSE06, then DD-PBE0, with the search for lower states, in our DFT code, 4 runs (111 atoms): 32 to 43 s each on one H100.", "relaxations of the film with the guest taken out, in r²SCAN at the searches' cutoff, in our DFT code, 3 runs (110 atoms): 308 to 666 s each on 4 vCPUs (AMD EPYC 9755)."]}